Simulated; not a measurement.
{"formula": "ZnTiN2", "space_group": "P3m1", "property": "surface energy and band edges", "of": {"face": "(1 0 -1 2)", "terminations": ["Zn, with N at 0.14 Å beneath it as cut", "TiN, with N at 0.32 Å beneath it as cut"]}, "method": {"name": "r²SCAN on a slab", "program": "dft"}, "notes": ["The cut breaks 8.8 Ti–N (2.00 to 2.18 Å) and 8.8 Zn–N (1.93 to 2.07 Å) bonds per nm², for the two new faces together.", "The slab's two sides differ, so its energy and stress are their means, and any pair of numbers is in the order of the terminations.", "The slab is bare and stoichiometric. A learned potential (PET-OMat) chose its cut.", "The remaining notes are on the crystal's structure and ground state.", "The gap in r²SCAN is typically 20 to 30% too narrow, by our tests."], "caution": "Some of these results are doubtful; see the notes after them.", "structure": {"cell": {"a": 3.065, "c": 5.201}, "sites": [["Zn", "1a", 0, 0, 0], ["Ti", "1b", "1/3", "2/3", 0.4513], ["N", "1a", 0, 0, 0.6289], ["N", "1c", "2/3", "1/3", 0.205]], "relaxed_in": "r²SCAN", "starting_structure": "a calculated one from the Alexandria database", "slab": {"atoms": 40, "thickness_A": 18.6, "surface_cell": {"a": 3.07, "b": 7.43, "gamma": 90.0}}}, "values": {"mean_surface_energy_J_per_m2": null, "ionisation_energy_eV": null, "electron_affinity_eV": null}, "ground_state": {"method": "r²SCAN", "program": "dft", "energy_above_hull_meV_per_atom": 44, "magnetic_order": "none"}, "notes_on_the_results": {"notes": ["As cut, the slab has an electric field inside, from a polar cut or from charge that passes between its sides, and it wasn't relaxed. Another termination of this face needn't have one. Such a field tilts a slab's levels, and makes its energy depend on its thickness. So its figures are unreliable, and none is given as a value.", "The remaining notes are on the crystal's structure and ground state.", "The crystal lies 44 meV per atom above another structure of this formula, one from the Materials Project in space group Pna2_1."], "on_the_method": {"known_error": "None applies, since it gives no value."}}, "run_times": {"this_property": ["The learned potential PET-OMat, first guess at the structure, which DFT may not use (4 atoms): 14 s on 4 vCPUs (AMD EPYC).", "The learned potential PET-OMat, screening and relaxations of candidate slabs, 5 runs (at most 128 atoms): from 45 s (1 face) to 3.5 min (12 faces) on 16 vCPUs (AMD EPYC), summing to 9.1 min.", "r²SCAN single point, 8 runs (cell with vacuum): from 15 s (48 atoms, 14 k-points) to 1.7 min (40 atoms, 162 k-points) on 16 vCPUs, summing to 6.0 min.", "r²SCAN single point, 10 runs: from 5 s (4 atoms, 256 k-points) to 2.1 min (4 atoms, 4,950 k-points) on 4 vCPUs (Intel Xeon), summing to 6.7 min.", "r²SCAN relaxation in a fixed cell, 2 runs (16 k-points, cell with vacuum): 21 s (28 atoms, 7 steps) and 50 s (44 atoms, 9 steps) on 16 vCPUs (Intel Xeon).", "r²SCAN single point with band energies (44 atoms, 16 k-points, bands at 38 k-points, cell with vacuum): 58 s on 16 vCPUs (Intel Xeon).", "r²SCAN single point with band energies, 2 runs (4 atoms, bands at 1 k-point): 5 s (196 k-points) and 6 s (375 k-points) on 4 vCPUs (Intel Xeon).", "HSE06 single point with band energies (4 atoms, 375 k-points, bands at 2 k-points): 11 s on 16 vCPUs (AMD EPYC).", "HSE06 single point (28 atoms, 9 k-points, cell with vacuum): 38 s on 16 vCPUs (Intel Xeon).", "Together these used 5.3 vCPU-hours.", "These runs were for 5 cuts of its faces together."]}}